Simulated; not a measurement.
{"formula": "BiSbO4", "space_group": "C2/c", "property": "the optical frequencies, with the atoms that move in each", "method": {"name": "lattice dynamics at Γ, starting from the crystal as relaxed in HSEsol", "program": "our DFT code", "run_in": "HSEsol", "as_run": ["Our DFT code calculated the vibrations at Γ by perturbation theory in HSEsol, for the relaxed crystal. The force constants come from a coarser k-mesh than usual, and are corrected by the change that r²SCAN shows between the two."], "in_general": "The harmonic frequencies at the zone centre of the primitive cell are calculated in the ground state's own method and magnetic order, for a metal or an insulator. They leave out the longitudinal shift, anharmonicity and the rest of the zone, so they can't show that a crystal is stable. Against 15 or more crystals' measurements, r²SCAN's and HSE06's highest frequency was typically 2 or 3% off, more if soft. Our DFT code gives the force constants, or VASP the forces on displaced atoms, from which our own scripts take them. The scripts impose the crystal's symmetry and the acoustic sum rule, and find the modes."}, "notes": ["Our DFT code calculated the vibrations at Γ by perturbation theory in HSEsol, for the relaxed crystal. The force constants come from a coarser k-mesh than usual, and are corrected by the change that r²SCAN shows between the two."], "structure": {"cell": {"a": 11.939, "b": 4.87, "c": 5.449, "beta": 105.01}, "sites": [["Bi", "4e", 0, 0.2383, 0.25], ["Sb", "4c", 0.25, 0.25, 0], ["O", "8f", 0.0964, 0.0907, 0.9623], ["O", "8f", 0.1879, 0.4603, 0.683]], "relaxed_in": "HSEsol", "starting_structure": "a measured one from the Crystallography Open Database"}, "values": {"lowest_optical_vibration_at_Γ_in_cm⁻¹": 62, "highest_vibration_at_Γ_without_the_longitudinal_shift_in_cm⁻¹": 813}, "notes_on_the_results": {"notes": ["Optical vibrations at Γ in cm⁻¹, each with the element that has the largest share of its kinetic energy: 62 (99% Bi), 80 (44% Bi), 125 (46% Sb), 140 (62% O), 145 (99% Bi), 160 (42% O), 163 (60% Bi), 209 (67% O), 216 (82% Sb), 233 (99% O), 256 (98% O), 265 (78% O), 270 (81% O), 280 (76% Sb), 292 (71% Sb), 334 (99% O), 344 (89% O), 383 (89% O), 405 (99% O), 413 (81% O), 426 (100% O), 434 (57% O), 466 (100% O), 480 (100% O), 530 (92% O), 598 (100% O), 625 (100% O), 648 (95% O), 660 (93% O), 695 (94% O), 733 (95% O), 752 (100% O), 813 (100% O). In a polar crystal these are the transverse frequencies.", "Each element's frequency in cm⁻¹, if one of its atoms moved in every primitive cell, all in step, with the other atoms held, as a root mean square over sites and directions: Bi 129, Sb 277 and O 489. The root mean square of all the frequencies at Γ, with the three acoustic ones as zero, is 418 cm⁻¹."]}, "run_times": {"this_calculation": ["Our DFT code, HSEsol DFPT Γ-point phonons with their ground state (12 atoms, 30 k-points): 8.9 min on 16 vCPUs (Intel Xeon).", "Our DFT code, r²SCAN DFPT Γ-point phonons with their ground state, 2 runs (12 atoms): 8 s (30 k-points) and 11 s (60 k-points) on 16 vCPUs (AMD EPYC).", "Together these used 2.4 vCPU-hours."]}}